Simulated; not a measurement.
{"formula": "Mg5Pt6Zn", "space_group": "Cmmm", "property": "optical response and colour of a metal", "method": {"name": "r²SCAN", "program": "dft", "known_error": "In our tests on 21 metals, its reflectance near 633 nm missed the measured one by 4 percentage points in the median, but by 19 to 28 in copper, TiN and AuAl₂, and in an earlier test by 38 in VN."}, "notes": ["The spectrum is that of independent particles, without local fields or spin–orbit coupling. The free electrons' damping isn't calculated, but taken as 0.1 eV. The transitions between bands are smeared by 0.1 eV, and their lifetimes, which would smooth peaks and dips, are left out.", "A reflectance is a flat surface's at normal incidence, and the colour is that of its mirror reflection in daylight. They and ε are means over polarisations. The film is free-standing and has that mean ε, and the sunlight is AM1.5G. The sphere is far smaller than the wavelength, and a value for a range is a mean over photon energy.", "The lowest plasmon is taken as the first energy at which ε₁ rises through zero with an ε₂ under 2, or under 5 if that zero is sharp. The strongest peak of energy loss can lie far higher. Over 8 eV ε₁ often grazes zero, so the plasmon can be many eV wide, and another zero could have counted. Its energy hasn't been tested against measurement."], "values": {"unscreened_plasma_energy_of_free_electrons_eV": 6.92, "least_unscreened_plasma_energy_over_polarisations_eV": 6.36, "polarisation_of_plasmon_and_onset": "along c", "lowest_plasmon_eV": 16.69, "interband_onset_eV": null, "reflectance_percent": {"450 nm": 57, "550 nm": 60, "633 nm": 64, "650 nm": 64}, "permittivity_at_633_nm": {"ε1": -9.2, "ε2": 17}, "interband_ε2": {"0.5 eV": 17, "0.75 eV": 11, "1 eV": 15, "1.25 eV": 20, "1.5 eV": 21, "2 eV": 16, "3 eV": 11, "5 eV": 5.1}, "plasmonic_quality_−ε1/ε2_at_633_nm": 0.55, "colour_CIELAB": {"L*": 82, "a*": 2, "b*": 3, "C*": 4}, "sunlight_absorbed_by_an_opaque_piece_percent": 32, "daylight_through_a_10_nm_film_percent": 28, "width_of_hyperbolic_range_eV": 0.0, "absorption_of_a_small_sphere_in_water_um2_per_um3": {"400 to 700 nm": 19, "700 to 1350 nm": 5.1}, "mean_interband_ε2_from_800_to_2500_nm": 16}, "structure": {"cell": {"a": 4.174, "b": 12.519, "c": 6.98}, "sites": [["Mg", "2a", 0, 0, 0], ["Mg", "4i", 0, 0.3329, 0], ["Mg", "4j", 0, 0.3349, 0.5], ["Pt", "4l", 0, 0.5, 0.2545], ["Pt", "8n", 0, 0.1653, 0.2536], ["Zn", "2d", 0, 0, 0.5]], "relaxed_in": "r²SCAN", "starting_structure": "a guess, made by putting other elements into another crystal's structure, and relaxing or resizing it with learned potentials"}, "ground_state": {"method": "r²SCAN", "program": "dft", "energy_above_hull_meV_per_atom": 0, "magnetic_order": "none"}, "notes_on_the_results": {"notes": ["The free electrons' plasma energy is 6.92 eV (6.4 along a, 6.4 along b and 7.9 along c). The plasmon is given for light polarised along c, where the crystal conducts best. That polarisation's ε₁ first rises through zero at 6.98 eV, but with an ε₂ of 3.4 that is too damped to count as a plasmon. With such a loss a zero counts only if its width is under a fifth of its energy, and this one's width is more than that energy. The lowest zero that is sharp, or has little loss, is the plasmon at 16.69 eV.", "Up to 8 eV, the mean ε₂ of the transitions between bands has a local peak of 21 at 1.4 eV. For light polarised along c, the ε₂ of the transitions between bands is already over 1 at 0.3 eV, the lowest energy that is looked at, so no onset is given. A clear window, in which it stays under 1 just above the plasmon, is looked for only where the plasmon lies under 5 eV.", "At 633 nm, by axis, ε is −6.6 + 17i along a, −6.5 + 17i along b and −15 + 16i along c. Depending on the polarisation, it reflects 60% along a, 60% along b and 71% along c, a contrast of 12 points by the unrounded values.", "The absorption of a small sphere of it in water has no strong, clear peak between 0.5 and 5 eV, but rises to 83 μm² per μm³ by 5 eV. The sphere's plasmon needs ε₁ near −3.5 and a small ε₂.", "From 6.99 eV to 7.88 eV, ε₁ is negative for one polarisation and positive for another. But to count as hyperbolic it has to be larger in size than ε₂ in both, and no such range is 0.05 eV wide. Within that stretch it comes nearest at 7.55 eV, where ε is −0.25 + 3.1i along a, −0.28 + 3.1i along b and 0.28 + 3.1i along c."]}, "run_times": {"this_property": ["r²SCAN single point with independent-particle optics (12 atoms, 384 k-points, 174 bands, k·p interpolation between the k-points): 4.5 min on 4 vCPUs (AMD EPYC)."]}}